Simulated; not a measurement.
{"formula": "Y3ZnIn2", "space_group": "P-3m1", "property": "relaxed structure and formation energy", "method": {"name": "r²SCAN", "program": "dft", "known_error": "On alloys and other crystals with few anions or none in our tests, it missed measured formation enthalpies by 0.05 eV per atom and volumes by 1.5% on average. Its competing phases and elements may have used any of our builds. Put on one zero, their energies agreed within 0.13 meV per atom in nine of ten, but about one magnetic run in fifty ended in another state."}, "notes": ["A learned potential took the relaxation's first steps, and DFT finished it. No distortion of lower symmetry was looked for, except any that an order of spins or orbitals brings, so the crystal may be unstable against one.", "The hull is built from a list of measured and predicted phases of these elements, in the same method. Most of those were relaxed by a learned potential and then loosely by DFT, which in a few left the potential's cell as it was.", "In our tests the cohesive energies of 22 transition metals missed by 0.4 eV per atom on average, and a compound carries its elements' errors in proportion.", "The states at the Fermi level are averaged over about 0.1 eV.", "A label such as Y1 counts that element's sites, in the structure's order.", "The formation energy is relative to hcp Y (ferromagnetic in r²SCAN, unlike the real metal; the moments lower that metal by about 40 meV per Y atom), hcp Zn and tetragonal In.", "Our list of phases has no other structure of this formula, so none was compared."], "values": {"formation_energy_eV_per_atom": -0.536, "energy_above_hull_meV_per_atom": 39, "cohesive_energy_eV_per_atom": 3.64, "band_gap_eV": 0.0, "states_at_fermi_level_per_eV_per_atom": 0.6, "unenhanced_sommerfeld_coefficient_mJ_per_K2_per_mol_of_atoms": 1.42, "density_g_per_cm3": 6.15, "volume_Å3_per_atom": 25.28, "magnetic_order": "none", "dimensions_of_bonding": 3, "is_polar": false, "nearest_neighbours_Å": {"Y–In": 3.13, "Y–Zn": 3.16}, "neighbours": {"Y1": "5 In (1 at 3.13, 3 at 3.21 and 1 at 3.28 Å), 3 Zn at 3.18 Å and 6 Y (3 at 3.67 and 3 at 3.70 Å)", "Y2": "4 In (1 at 3.17 and 3 at 3.20 Å), 4 Zn (1 at 3.17 and 3 at 3.20 Å) and 6 Y (3 at 3.67 and 3 at 3.68 Å)", "Y3": "1 Zn at 3.16 Å, 7 In (3 at 3.20, 3 at 3.22 and 1 at 3.32 Å) and 6 Y (3 at 3.70 and 3 at 3.78 Å)", "Zn": "8 Y at 3.16 to 3.20 Å", "In1": "8 Y (2 at 3.13 and 6 at 3.20 Å) [cube]", "In2": "8 Y (6 at 3.22 and 2 at 3.28 Å) and 6 In at 3.73 Å", "In3": "8 Y at 3.17 to 3.32 Å, 3 Zn at 3.68 Å and 3 In at 3.73 Å"}, "lowest_mixture_of_other_formulas": [{"formula": "Y3In2", "space_group": "I4/mcm", "share_of_atoms": 0.625, "formation_energy_eV_per_atom": -0.592, "structure_is_by_analogy": true}, {"formula": "YZnIn", "space_group": "P6_3mc", "share_of_atoms": 0.25, "formation_energy_eV_per_atom": -0.593, "structure_is_by_analogy": true}, {"formula": "YZn2", "space_group": "Imma", "share_of_atoms": 0.125, "formation_energy_eV_per_atom": -0.453, "structure_is_by_analogy": true}], "energy_above_that_mixture_meV_per_atom": 39}, "structure": {"cell": {"a": 5.227, "c": 12.823}, "sites": [["Y", "2c", 0, 0, 0.2445], ["Y", "2d", "1/3", "2/3", 0.0822], ["Y", "2d", "1/3", "2/3", 0.5885], ["Zn", "2d", "1/3", "2/3", 0.8346], ["In", "1a", 0, 0, 0], ["In", "1b", 0, 0, 0.5], ["In", "2d", "1/3", "2/3", 0.3295]], "relaxed_in": "r²SCAN", "before_relaxation": {"source": "a calculated one from the Alexandria database", "space_group": "P-3m1", "cell": {"a": 5.254, "c": 12.834}, "sites": [["Y", "2c", 0, 0, 0.2447], ["Y", "2d", "1/3", "2/3", 0.0824], ["Y", "2d", "1/3", "2/3", 0.5891], ["Zn", "2d", "1/3", "2/3", 0.8345], ["In", "1a", 0, 0, 0], ["In", "1b", 0, 0, 0.5], ["In", "2d", "1/3", "2/3", 0.33]]}}, "notes_on_the_results": {"notes": ["The relaxed crystal is itself among the listed phases, one from Alexandria.", "No lower state came from starting with parallel or opposed spins. The first, coarse run had moments, which died in the relaxation."]}, "run_times": {"relaxation_and_ground_state": ["The learned potential PET-MAD, first guess at the structure, which DFT may not use (12 atoms): 10 s on 4 vCPUs (AMD EPYC).", "r²SCAN single point, 10 runs (12 atoms): from 8 s (144 k-points, light settings) to 27 s (144 k-points, spin-polarised, light settings) on 4 vCPUs (AMD EPYC), summing to 2.9 min.", "r²SCAN single point (12 atoms, 400 k-points): 8 s on 16 vCPUs (AMD EPYC).", "r²SCAN relaxation, 2 runs (12 atoms, 144 k-points, spin-polarised, 4 steps): 14 to 19 s each on 16 vCPUs (AMD EPYC).", "r²SCAN single point with band energies (12 atoms, 144 k-points, bands at 122 k-points): 11 s on 16 vCPUs (AMD EPYC).", "Together these used 26 vCPU-minutes."]}}